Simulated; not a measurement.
{"step": "Mo((CH3)3CN)2(N(CH3)2)2* + H* → Mo((CH3)3CN)2(N(CH3)2)* + HN(CH3)2*", "face": "Mo(111)", "about": "Part of a network of reactions for the thermal atomic layer deposition of Mo on itself. The slab was cut from the crystal at rev-vdW-DF2's lattice (a = 3.149 Å), and is 9.7 Å thick, with its lowest 50% of atoms held. In rev-vdW-DF2 its surface energy is 8% above that of the lowest face that was tried, (110). In rev-vdW-DF2's tests of this slab with Cl, CO and an adatom, a finer k-mesh than the energies' moved an energy of adsorption by up to 0.03 eV (1.5%), a wider cell (where the site was the same) by 0.010 eV (0.6%), and more held layers by 0.06 eV (3.7%), where the percentages are of those energies' mean size.", "method": "Plane-wave PAW DFT in our DFT code. rev-vdW-DF2 made the structures and vibrations, from starts that learned potentials proposed, and r²SCAN+rVV10, optB88-vdW and RPBE are single points on those structures. optB88-vdW is close kin to rev-vdW-DF2, so their agreement shows little, and RPBE has no dispersion, so it binds large fragments too weakly. A star marks what is adsorbed. Each fragment is alone in its cell on a clean face, where a film that grows is crowded and rough. Energies are electronic, with no zero-point energy unless they say so. The slab is Mo108, with its lowest 54 atoms held, in a cell of 1.55 nm² by 27.5 Å, with a dipole correction. Its k-mesh is 2×2 shifted for structures and 2×2 shifted for energies, which are extrapolated from a Gaussian smearing of 0.2 eV. Each energy had a search for lower electronic states. rev-vdW-DF2's also tested for a magnet, and the other methods have spin only where it found one. Wavenumbers are with the slab held still, so by the reduced mass the stretch of a bond to one of its atoms is too low, by up to about half where that atom is much the lighter. Reactants and products are each at their lowest found, and apart, from runs that aren't among those timed here. For a metal complex that any cycle doses, a whole silane, H2, O2, O3 and N2O, that is only among the forms in which it lands from the gas. Atoms count as bonded within 1.22 times the sum of their covalent radii plus 0.1 Å, and hollows of different stacking aren't told apart.", "search": "The learned potential PET-MAD began 18 scans and 40 guesses with the bonds half made, and refined the lowest, which it also tried at 24 other places. Another learned potential climbed from 32 copies of the lowest tops. DFT tried 1 of the lowest paths, and a lower one may exist. Moves between sites and conformers are taken to be faster than the step. One calculator jumped between all these structures, which is the likely cause of any warning on its trajectory's energy.", "known_errors": ["Against 15 barriers of small molecules on Ru, Rh, Ir and NiAl, derived from measurements (three are those of functionals that match molecular beams, one of them RPBE), the mean absolute error was 0.41 eV (46% of the mean size) in rev-vdW-DF2, 0.50 (55%) in r²SCAN+rVV10, 0.35 (39%) in optB88-vdW and 0.16 (18%) in RPBE. On average rev-vdW-DF2 put the 7 from the gas 0.56 eV (77%) too low, the 5 splittings on the surface 0.29 eV (31%) too low and the 3 recombinations 0.28 eV (22%) too high. In rev-vdW-DF2, 29 differences between them of over 0.2 eV (0.87 on average) were 58% off, and 86% had the right sign. So rev-vdW-DF2 missed our pass mark (0.2 eV and 25%, with differences under 50% off and 85% right in sign). RPBE met it. Trends between faces are barely tested. No measured case had a halogen, a precursor or a large ligand, or was on Mo or a silicide.", "In all 26 whole reactions that were checked against tabulated enthalpies (of metal halides, carbonyls and RuO₄), all four methods put the way from the gaseous precursor to the film too far uphill, by a mean 1.6 to 1.9 eV a molecule (47% to 57% of the mean size). Their spread doesn't show this error, and how it's shared among the steps is unknown.", "A random 162 steps were searched again on PET-MAD alone, about three times as hard and from another seed. In rev-vdW-DF2 its top was over 0.1 eV lower (about 14% of a typical barrier) in 24, and that much higher in 11. Only 10 of the lower ones were converged saddles that lead to the products, and those were at most 0.5 eV lower.", "As a test of the program alone, VASP made r²SCAN+rVV10 single points on the same structures for 1099 steps of smaller fragments without spin. Its barriers differed from our DFT code's by a mean 0.004 eV (0.6% of their mean size), and by at most 0.03."], "outcome": "On the lowest proposed path DFT couldn't converge this step's saddle, so the barrier is only an estimate, which may be too high or too low. The top is no stationary point: DFT relaxed it with its reacting coordinates held where PET-MAD's path was highest, and with springs on any other bond within the adsorbate that was about to part. ", "reaction_energy_eV": {"rev-vdW-DF2": -1.17, "r²SCAN+rVV10": -1.02, "optB88-vdW": -1.26, "RPBE": -2.31, "range": "1.29 eV, 90% of their mean size (0.24 eV without RPBE)", "signs": "agree"}, "in_rev-vdW-DF2": {"apart": {"Mo((CH3)3CN)2(N(CH3)2)2*": "Mo to 7 Mo; N to 2 Mo (×2); C to 1 Mo (×2); H to 1 Mo (×2); N to 1 Mo (×2)", "H*": "H to 2 Mo", "Mo((CH3)3CN)2(N(CH3)2)*": "Mo to 7 Mo; N to 2 Mo; N to 1 Mo (×2)", "HN(CH3)2*": "N to 1 Mo"}, "at_the_top": {"bonds_to_the_slab_Å": {"Mo1–Mo(s)": [2.49, 2.66, 2.86, 2.87, 3.0, 3.0, 3.06], "C7–Mo(s)": [2.6], "H9–Mo(s)": [2.16], "N15–Mo(s)": [2.08, 2.2], "C25–Mo(s)": [2.62], "H27–Mo(s)": [2.16], "N29–Mo(s)": [2.07, 2.21], "N34–Mo(s)": [2.19, 2.25], "N43–Mo(s)": [2.27], "H48–Mo(s)": [1.89, 1.92, 1.99]}, "own_bonds_Å": {"C2–C6": 1.53, "C6–C7": 1.54, "C6–C11": 1.54, "Mo1–N15": 2.12, "C6–N15": 1.49, "C16–C20": 1.54, "C20–C21": 1.53, "C20–C25": 1.54, "Mo1–N29": 2.12, "C20–N29": 1.49, "C30–N34": 1.49, "N34–C35": 1.47, "Mo1–N43": 2.47, "C39–N43": 1.46, "N43–C44": 1.46}, "bader_charge_e": -2.65, "bader_charges_e": {"Mo1": 0.75, "C2": 0.02, "C6": 0.36, "C7": -0.06, "C11": 0.0, "N15": -1.21, "C16": 0.0, "C20": 0.36, "C21": 0.02, "C25": -0.06, "N29": -1.21, "C30": 0.24, "N34": -1.07, "C35": 0.26, "C39": 0.32, "N43": -1.1, "C44": 0.32}, "work_function_eV": {"clean": 4.27, "with_it": 3.13}, "d_band_centre_of_the_bonded_atoms_when_clean_eV": -0.17, "largest_move_of_a_slab_atom_Å": 0.21, "wavenumbers_cm-1": "63 69 73 82 87 95 118 121 122 130 137 149 154 160 181 202 204 213 220 227 228 236 240 248 252 262 265 272 277 289 296 312 319 347 348 370 376 379 379 463 471 484 489 490 492 495 502 536 544 641 768 773 857 872 875 890 896 901 903 908 958 964 980 983 987 1029 1030 1036 1038 1045 1045 1081 1085 1100 1101 1135 1138 1170 1177 1182 1189 1196 1217 1221 1270 1272 1330 1335 1336 1349 1350 1353 1358 1378 1380 1383 1393 1406 1413 1415 1419 1422 1422 1430 1430 1436 1439 1440 1449 1449 1450 1456 1499 1500 2673 2675 2767 2768 2773 2795 2799 2806 2809 2811 2850 2867 2869 2883 2896 2913 2914 2926 2932 2968 2973 2973 2979 2980 2990 2997 3007 3018 3043 3045", "structure_Å": "Mo1 0.00 0.00 0.97; C2 -0.12 2.07 3.68; H3 0.23 1.06 3.95; H4 -0.17 2.67 4.60; H5 -1.14 1.98 3.26; C6 0.83 2.70 2.65; C7 0.37 4.14 2.38; H8 0.27 4.72 3.31; H9 1.18 4.64 1.78; H10 -0.62 4.12 1.87; C11 2.24 2.79 3.26; H12 2.24 3.50 4.10; H13 2.96 3.13 2.51; H14 2.57 1.82 3.65; N15 0.82 1.91 1.39; C16 -1.30 -3.40 3.21; H17 -0.28 -3.24 3.59; H18 -1.27 -4.17 2.43; H19 -1.92 -3.76 4.05; C20 -1.91 -2.09 2.65; C21 -1.78 -1.00 3.71; H22 -2.32 -1.27 4.63; H23 -2.20 -0.05 3.33; H24 -0.72 -0.83 3.96; C25 -3.39 -2.38 2.40; H26 -3.87 -1.51 1.90; H27 -3.46 -3.33 1.80; H28 -3.94 -2.58 3.33; N29 -1.24 -1.67 1.38; C30 -4.46 1.49 2.26; H31 -4.00 1.34 3.26; H32 -4.58 0.51 1.77; H33 -5.47 1.92 2.43; N34 -3.64 2.40 1.41; C35 -3.48 3.62 2.21; H36 -4.47 4.05 2.48; H37 -2.88 4.38 1.65; H38 -2.94 3.43 3.16; C39 3.09 -0.45 2.39; H40 4.07 -0.99 2.36; H41 2.83 -0.28 3.45; H42 3.32 0.54 1.94; N43 2.04 -1.19 1.69; C44 1.94 -2.47 2.38; H45 1.21 -3.17 1.92; H46 2.90 -3.03 2.36; H47 1.65 -2.33 3.44; H48 -2.90 3.05 0.25; Mo(s) 0.06 -0.04 -1.52; Mo(s) -2.20 -1.33 -0.58; Mo(s) 2.29 -1.32 -0.56; Mo(s) 0.07 2.57 -0.57; Mo(s) 2.35 1.38 0.09; Mo(s) -0.02 -2.72 0.09; Mo(s) -2.19 1.30 0.21; Mo(s) 0.05 5.26 0.05; Mo(s) -4.53 -2.64 0.05; Mo(s) -4.51 2.54 -0.66; Mo(s) -2.18 3.80 -1.45"}}, "notes": ["Whatever has over nine atoms other than H is in a wider cell than the rest. Each energy is taken against its own cell's clean slab.", "In r²SCAN+rVV10 the top lies below the reactants or the products, so the barrier is only the rise to the higher of those."], "run_times": ["a search for a fragment's poses with the learned potential PET-MAD (155 atoms): 8,949 s on 16 vCPUs (Intel Xeon).", "a search for a step's saddles with the learned potential PET-MAD (156 atoms): 3,418 s on 16 vCPUs (Intel Xeon).", "rev-vdW-DF2 search for a saddle and its ends in our DFT code, with the learned potential PET-MAD choosing the steps, 2 runs (156 atoms): 1,779 to 10,444 s each on 16 vCPUs (AMD EPYC, Intel Xeon).", "rev-vdW-DF2 relaxation of a slab in our DFT code (108 atoms): 110 s on 16 vCPUs (AMD EPYC).", "rev-vdW-DF2 single point on a slab in our DFT code, with a search for lower electronic states, 3 runs (108 to 156 atoms): 54 to 858 s each on 16 vCPUs (AMD EPYC).", "r²SCAN+rVV10 single point on a slab in our DFT code, with a search for lower electronic states, 2 runs (108 to 156 atoms): 330 to 612 s each on 16 vCPUs (AMD EPYC, Intel Xeon).", "optB88-vdW single point on a slab in our DFT code, with a search for lower electronic states, 2 runs (108 to 156 atoms): 64 to 108 s each on 16 vCPUs (AMD EPYC).", "RPBE single point on a slab in our DFT code, with a search for lower electronic states, 2 runs (108 to 156 atoms): 70 to 201 s each on 16 vCPUs (AMD EPYC, Intel Xeon).", "searches for saddles and their ends with a learned potential, and not DFT (156 atoms): 30 s on one shared H100.", "rev-vdW-DF2 force constants of an adsorbate by finite differences in our DFT code, 8 runs (156 atoms): 1,371 to 2,934 s each on 16 vCPUs (AMD EPYC, Intel Xeon)."]}